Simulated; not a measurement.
{"material": "rutile TiO₂ with 2 Ga for Ti and 1 O vacancy in 16 formula units, in the lowest arrangement found, stress-free", "wanted": "its energy against competing phases", "series": ["rutile TiO₂ with 2 M for Ti and 1 O vacancy in 16 formula units, in the lowest arrangement found, stress-free: M changes", "rutile TiO₂ with n times 2 Ga for Ti and 1 O vacancy, in the lowest arrangement found, stress-free: the share changes", "rutile TiO₂ with 2 Ga for Ti in 16 formula units, made neutral, in the lowest arrangement found, stress-free: what makes it neutral changes"], "method": "Plane-wave PAW DFT in VASP 6.6.1 (a patched build, r10), at 0 K and without spin, in a neutral periodic cell, Ti₁₄Ga₂O₃₁. It has a cutoff of 600 eV, mostly the GW potentials, a correction for Pulay stress, and 8 k-points, moved a quarter of a step off Γ. The learned potential PET-MAD relaxed all 44 distinct arrangements of the added and missing atoms. It then searched for distortions from 218 shaken starts, and PBEsol relaxed its lowest 6 minima and went on from the lowest. The arrangements had two searches, of which the second and longer favoured symmetric ones, and replaced the first only if PBEsol put it 3 meV per formula unit lower. Each functional relaxed the atoms and the lattice itself, and went on downhill wherever a vibration at Γ was unstable, alone or with a strain, whose stiffness was taken from the learned potential. So only distortions with this cell's period were tried. Each other phase has its own search and relaxations, in a cell and on a k-mesh of its own. The α-PbO₂-type and brookite cells had no test of their vibrations in DFT. HSE06's energies are for the r²SCAN+rVV10 structures, as PBEsol's on a fine k-mesh plus the hybrid's change from it on a coarse one.", "definitions": "A formula unit is that of the undoped host, TiO₂, with its share of any added or missing atoms. Energies have no zero-point or thermal part, and no surfaces. A cell's framework is the bonds of the cations on Ti's sites, up to 1.3 times each one's mean length. The cell counts as its phase while it keeps most of the ideal framework's bonds, gains few others, and keeps roughly its shape, so it may be tilted, distorted, or rebuilt around a dopant. Coordinations are Hoppe's effective ones.", "known_errors": ["Against measurements, where the first method is judged by marks that were set beforehand.", "The enthalpy from undoped rutile to anatase, brookite and α-PbO₂-type TiO₂, in r²SCAN+rVV10, PBEsol, the LDA and HSE06: 3 changes are off by 169%, 287%, 240% and 305% of their mean size (mark 50%); the sign is right in 0, 0, 0 and 0 of 3 (mark 100%). That misses.", "Every method here puts undoped anatase, brookite and α-PbO₂-type TiO₂ below rutile, though all three are measured to lie above it.", "In four cases, finer k-meshes moved these energies by up to 1.5 meV per formula unit (6% of that difference), and HSE06's by up to 4 meV (1% of that one).", "A doped cell is one arrangement, and not an average over them. So the arrangement, and the cell's shape, can decide the sign of a change, and of a trend with the share.", "The learned potential slightly favours polar forms. Of the first 135 cells that were searched again from another seed, two ended lower, by 1 and 4 meV per formula unit. "], "the anatase phase's energy over the rutile one's, in meV per formula unit": {"r²SCAN+rVV10": 18.7, "PBEsol": -41.4, "LDA": -6.9, "HSE06": -80.2, "methods_agree_on_the_sign": "no"}, "the α-PbO₂-type phase's energy over the rutile one's, in meV per formula unit": {"r²SCAN+rVV10": 8.9, "PBEsol": 12.7, "LDA": 4.8, "HSE06": 27.7, "methods_agree_on_the_sign": "yes"}, "the brookite phase's energy over the rutile one's, in meV per formula unit": {"r²SCAN+rVV10": -4.7, "PBEsol": -28.1, "LDA": -19.8, "HSE06": -31.0, "methods_agree_on_the_sign": "yes"}, "changes": {"from": "rutile TiO₂, stress-free", "the anatase phase's energy over the rutile one's, in meV per formula unit": {"r²SCAN+rVV10": 23.0, "PBEsol": 21.4, "LDA": 27.7, "HSE06": 11.1, "methods_agree_on_the_sign": "yes"}, "the α-PbO₂-type phase's energy over the rutile one's, in meV per formula unit": {"r²SCAN+rVV10": 35.5, "PBEsol": 35.1, "LDA": 33.3, "HSE06": 33.9, "methods_agree_on_the_sign": "yes"}, "the brookite phase's energy over the rutile one's, in meV per formula unit": {"r²SCAN+rVV10": 11.0, "PBEsol": 13.2, "LDA": 11.6, "HSE06": 9.8, "methods_agree_on_the_sign": "yes"}}, "each_phase_in_r²SCAN+rVV10": {"rutile": {"space_group": "Cm", "a_b_c_A": [4.583, 4.583, 2.958], "volume_per_formula_unit_A3": 31.06, "mean_bond_A_and_coordination": {"Ti": [1.943, 5.7], "Ga": [1.938, 5.4]}, "framework's_bonds": {"ideal": 93, "lost": 0, "new": 0}, "largest_shift_from_an_ideal_site_A": 0.35, "HSE06_gap_eV": 3.53}, "anatase": {"space_group": "P2/m", "a_b_c_A": [3.734, 3.809, 9.708], "volume_per_formula_unit_A3": 34.52, "mean_bond_A_and_coordination": {"Ti": [1.935, 5.8], "Ga": [1.919, 5.0]}, "framework's_bonds": {"ideal": 93, "lost": 1, "new": 0}, "largest_shift_from_an_ideal_site_A": 1.21, "HSE06_gap_eV": 3.92}, "α-PbO₂-type": {"space_group": "P1", "a_b_c_A": [4.531, 5.493, 4.897], "volume_per_formula_unit_A3": 30.46, "mean_bond_A_and_coordination": {"Ti": [1.937, 5.5], "Ga": [1.919, 4.8]}, "framework's_bonds": {"ideal": 93, "lost": 0, "new": 0}, "largest_shift_from_an_ideal_site_A": 0.29, "HSE06_gap_eV": 4.1}, "brookite": {"space_group": "P1", "a_b_c_A": [9.169, 5.438, 5.133], "volume_per_formula_unit_A3": 31.99, "mean_bond_A_and_coordination": {"Ga": [1.918, 4.9], "Ti": [1.938, 5.7]}, "framework's_bonds": {"ideal": 93, "lost": 0, "new": 0}, "largest_shift_from_an_ideal_site_A": 0.27, "HSE06_gap_eV": 4.0}}, "run_times": ["a search with the learned potential PET-MAD, 4 runs (47 atoms): 177 to 493 s each on 16 vCPUs (AMD EPYC, Intel Xeon).", "a search with the learned potential PET-MAD, 4 runs (47 atoms): 266 to 591 s each on 32 vCPUs (AMD EPYC).", "PBEsol relaxation in VASP, 23 runs (47 atoms): 90 to 1,007 s each on 32 vCPUs (AMD EPYC, Intel Xeon).", "PBEsol forces on displaced atoms in VASP, 17 runs (47 atoms): 1,057 to 3,250 s each on 32 vCPUs (AMD EPYC, Intel Xeon).", "r²SCAN+rVV10 relaxation in VASP, 6 runs (47 atoms): 700 to 2,482 s each on 32 vCPUs (AMD EPYC, Intel Xeon).", "PBEsol permittivity and Born charges by perturbation theory in VASP, 3 runs (47 atoms): 2,607 to 4,009 s each on 32 vCPUs (AMD EPYC).", "r²SCAN+rVV10 forces on displaced atoms in VASP, 13 runs (47 atoms): 1,058 to 2,020 s each on 32 vCPUs (AMD EPYC, Intel Xeon).", "r²SCAN+rVV10 forces on a crystal that slides across the grid in VASP, 4 runs (47 atoms): 885 to 3,929 s each on 16 vCPUs (AMD EPYC).", "r²SCAN+rVV10 relaxation under constant forces in VASP, 7 runs (47 atoms): 2,094 to 3,211 s each on 32 vCPUs (AMD EPYC, Intel Xeon).", "r²SCAN+rVV10 levels on a fine mesh in VASP (47 atoms): 1,908 s on 32 vCPUs (AMD EPYC).", "PBEsol relaxation under constant forces in VASP, 4 runs (47 atoms): 425 to 1,330 s each on 32 vCPUs (AMD EPYC).", "PBEsol levels on a fine mesh in VASP, 5 runs (47 atoms): 801 to 1,019 s each on 32 vCPUs (AMD EPYC, Intel Xeon).", "LDA relaxation in VASP, 4 runs (47 atoms): 160 to 1,028 s each on 32 vCPUs (AMD EPYC, Intel Xeon).", "LDA forces on displaced atoms in VASP, 6 runs (47 atoms): 363 to 1,526 s each on 32 vCPUs (AMD EPYC).", "LDA permittivity and Born charges by perturbation theory in VASP (47 atoms): 3,520 s on 32 vCPUs (Intel Xeon).", "LDA relaxation under constant forces in VASP, 2 runs (47 atoms): 1,065 to 1,092 s each on 32 vCPUs (AMD EPYC).", "LDA levels on a fine mesh in VASP (47 atoms): 850 s on 32 vCPUs (AMD EPYC).", "HSE06 single point in VASP, 4 runs (47 atoms): 1,591 to 3,161 s each on 32 vCPUs (AMD EPYC, Intel Xeon).", "dielectric-dependent hybrid single point in VASP (47 atoms): 1,665 s on 32 vCPUs (AMD EPYC)."]}